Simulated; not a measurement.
{"formula": "TmH2", "space_group": "Fm-3m", "property": "plasma frequency and Fermi velocity", "method": {"name": "r²SCAN", "program": "Our DFT code and BoltzTraP2 26.3.1", "known_error": "In our tests on 28 metals, its plasma frequencies missed the measured ones by 13% in the median and were mostly too high, most of all in the magnets Fe and FeSn, at 1.7 and 2.6 times the measured."}, "notes": ["BoltzTraP2 interpolated the bands from 195 irreducible k-points. The sums over the Fermi surface are at 300 K, without spin–orbit coupling. The plasma frequency is Drude's, unscreened. All electrons are taken to have one mean free path λ, which isn't calculated. Correlations that make electrons heavier are left out.", "The remaining notes are on the crystal's structure and ground state.", "Tm is calculated as trivalent, with its 4f electrons held in the core, so their moment and levels are left out. Its PAW file is pslibrary's, regenerated with an added f projector that was set by agreement with VASP."], "values": {"plasma_frequency_eV": 5.11, "rms_fermi_velocity_1e5_m_per_s": 7.51, "resistivity_times_mean_free_path_1e-16_ohm_m2": 14.3}, "structure": {"cell": {"a": 5.06}, "sites": [["Tm", "4a", 0, 0, 0], ["H", "8c", 0.25, 0.25, 0.25]], "relaxed_in": "r²SCAN", "starting_structure": "a measured one from the Crystallography Open Database"}, "ground_state": {"method": "r²SCAN", "program": "our DFT code", "energy_above_hull_meV_per_atom": 0, "magnetic_order_without_4f_moments": "none"}, "run_times": {"this_property": ["Our DFT code, r²SCAN single point with band energies, 3 runs (3 atoms, 11×11×11 k-mesh): from 3 s (bands at 195 k-points) to 6 s (bands at 320 k-points) on 4 vCPUs (AMD EPYC), summing to 13 s.", "BoltzTraP2, band interpolation and Boltzmann transport, 2 runs (3 atoms, 1 band): 4 s (84 irreducible k-points) and 4 s (195 irreducible k-points) on 4 vCPUs (Intel Xeon).", "Together these used 84 vCPU-seconds."]}}